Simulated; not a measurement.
{"formula": "CuAlTeSe", "space_group": "I2_12_12_1", "property": "infrared spectrum", "method": {"name": "r²SCAN, from the harmonic vibrations at Γ and the Born charges", "program": "dft", "known_error": "In our tests of r²SCAN on 200 measured infrared and Raman lines of 41 crystals, half of the frequencies were within 1.6% and nine in ten within 7%, soft ones worst, but no intensity was compared with a measurement."}, "notes": ["By symmetry, the optical modes are 4A, seen in Raman spectra alone; and 5B1 + 6B2 + 6B3, seen in both Raman and infrared spectra.", "Only a few kinds of bond are examined in naming a mode's motion, so it may also stretch others.", "The lines are at their harmonic, transverse frequencies. Stability away from Γ wasn't calculated. Intensities are areas, averaged over directions and for a mole of the formula as it's written. A relative one has the largest as 100, and is null where symmetry forbids the line. Brackets give the direction of the field that is absorbed. Only the main shares of the kinetic energy are given.", "The values leave out spin–orbit coupling.", "The remaining notes are on the crystal's structure and ground state.", "r²SCAN puts Cu's and Ag's filled d levels too high, so such a compound's gap is typically 0.6 to 1.1 eV too narrow, and can close.", "With spin–orbit coupling a gap in r²SCAN is usually too narrow, so it needn't be nearer the real one than the gap without."], "values": {"infrared_active_lines": 17, "strongest_line_cm-1": 307, "its_intensity_km_per_mol": 296, "total_intensity_km_per_mol": 905, "highest_polar_longitudinal_frequency_cm-1": 358, "lines": [{"frequency_cm-1": 60, "symmetry": "B3 (∥ a)", "relative_intensity": 0, "raman_active": true, "kinetic_energy": "Cu 48%, Te 30%, Se 18%"}, {"frequency_cm-1": 60, "symmetry": "B2 (∥ b)", "relative_intensity": 0, "raman_active": true, "kinetic_energy": "Cu 56%, Se 21%, Te 21%"}, {"frequency_cm-1": 84, "symmetry": "B1 (∥ c)", "relative_intensity": 0, "raman_active": true, "kinetic_energy": "Te 43%, Cu 34%"}, {"frequency_cm-1": 88, "symmetry": "A", "relative_intensity": null, "raman_active": true, "kinetic_energy": "Cu 53%, Te 34%"}, {"frequency_cm-1": 91, "symmetry": "B3 (∥ a)", "relative_intensity": 0, "raman_active": true, "kinetic_energy": "Te 61%, Cu 25%"}, {"frequency_cm-1": 105, "symmetry": "B2 (∥ b)", "relative_intensity": 0, "raman_active": true, "kinetic_energy": "Se 58%, Al 20%, Cu 18%"}, {"frequency_cm-1": 143, "symmetry": "B3 (∥ a)", "relative_intensity": 4, "raman_active": true, "kinetic_energy": "Cu 51%, Se 38%", "motion": "stretches Cu–Se"}, {"frequency_cm-1": 153, "symmetry": "B2 (∥ b)", "relative_intensity": 2, "raman_active": true, "kinetic_energy": "Cu 72%, Te 21%"}, {"frequency_cm-1": 155, "symmetry": "B1 (∥ c)", "relative_intensity": 0, "raman_active": true, "kinetic_energy": "Te 51%, Se 40%"}, {"frequency_cm-1": 155, "symmetry": "A", "relative_intensity": null, "raman_active": true, "kinetic_energy": "Te 61%, Cu 26%"}, {"frequency_cm-1": 170, "symmetry": "B2 (∥ b)", "relative_intensity": 5, "raman_active": true, "kinetic_energy": "Se 65%, Cu 32%", "motion": "stretches Cu–Se"}, {"frequency_cm-1": 171, "symmetry": "B3 (∥ a)", "relative_intensity": 2, "raman_active": true, "kinetic_energy": "Cu 55%, Te 45%"}, {"frequency_cm-1": 173, "symmetry": "A", "relative_intensity": null, "raman_active": true, "kinetic_energy": "Se 76%, Cu 20%", "motion": "stretches Cu–Se"}, {"frequency_cm-1": 175, "symmetry": "B1 (∥ c)", "relative_intensity": 7, "raman_active": true, "kinetic_energy": "Se 47%, Cu 35%, Te 17%", "motion": "stretches Cu–Se"}, {"frequency_cm-1": 179, "symmetry": "B1 (∥ c)", "relative_intensity": 0, "raman_active": true, "kinetic_energy": "Se 59%, Te 37%"}, {"frequency_cm-1": 307, "symmetry": "B1 (∥ c)", "relative_intensity": 100, "raman_active": true, "kinetic_energy": "Al 76%, Se 16%", "motion": "stretches Al–Se"}, {"frequency_cm-1": 310, "symmetry": "B2 (∥ b)", "relative_intensity": 24, "raman_active": true, "kinetic_energy": "Al 77%, Se 21%", "motion": "stretches Al–Se"}, {"frequency_cm-1": 312, "symmetry": "B3 (∥ a)", "relative_intensity": 37, "raman_active": true, "kinetic_energy": "Al 85%"}, {"frequency_cm-1": 334, "symmetry": "B2 (∥ b)", "relative_intensity": 72, "raman_active": true, "kinetic_energy": "Al 89%"}, {"frequency_cm-1": 336, "symmetry": "B3 (∥ a)", "relative_intensity": 52, "raman_active": true, "kinetic_energy": "Al 86%", "motion": "stretches Al–Se"}, {"frequency_cm-1": 340, "symmetry": "A", "relative_intensity": null, "raman_active": true, "kinetic_energy": "Al 91%", "motion": "stretches Al–Se"}]}, "structure": {"cell": {"a": 5.835, "b": 5.831, "c": 11.495}, "sites": [["Cu", "4c", 0, 0.25, 0.1362], ["Al", "4c", 0, 0.25, 0.6341], ["Te", "4b", 0.25, 0.0091, 0], ["Se", "4a", 0.7447, 0, 0.25]], "relaxed_in": "r²SCAN", "starting_structure": "a calculated one from the Open Quantum Materials Database"}, "ground_state": {"method": "r²SCAN", "program": "dft", "energy_above_hull_meV_per_atom": 26, "magnetic_order": "none"}, "notes_on_the_results": {"notes": ["The Born charges, as means over directions and each element's atoms, are 0.84 for Cu, 2.49 for Al, −1.45 for Te and −1.89 for Se. A line's dipole needn't follow from the mean Born charges, since their principal values run from −2.13 to −0.98 for Te and from −2.56 to −1.31 for Se."]}, "run_times": {"this_property": ["r²SCAN DFPT Γ-point phonons, permittivity and Born charges with their ground state (8 atoms, 128 k-points, further k-points of its own for the field's response): 75 s on 16 vCPUs (AMD EPYC)."]}}